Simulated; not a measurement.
{"formula": "La2Ag", "space_group": "P4/mmm", "property": "relaxed structure and formation energy", "method": {"name": "r²SCAN", "program": "dft", "known_error": "On alloys and other crystals with few anions or none in our tests, it missed measured formation enthalpies by 0.05 eV per atom and volumes by 1.5% on average. Its competing phases and elements may have used any of our builds. Put on one zero, their energies agreed within 0.13 meV per atom in nine of ten, but about one magnetic run in fifty ended in another state."}, "notes": ["A learned potential took the relaxation's first steps, and DFT finished it. No distortion of lower symmetry was looked for, except any that an order of spins or orbitals brings, so the crystal may be unstable against one.", "The hull is built from a list of measured and predicted phases of these elements, in the same method. Most of those were relaxed by a learned potential and then loosely by DFT, which in a few left the potential's cell as it was.", "In our tests the cohesive energies of 22 transition metals missed by 0.4 eV per atom on average, and a compound carries its elements' errors in proportion.", "The states at the Fermi level are averaged over about 0.1 eV.", "A label such as La1 counts that element's sites, in the structure's order.", "The formation energy is relative to double hcp La and fcc Ag."], "caution": "Some of these results are doubtful; see the notes after them.", "structure": {"cell": {"a": 3.811, "c": 12.77}, "sites": [["La", "1a", 0, 0, 0], ["La", "1d", 0.5, 0.5, 0.5], ["La", "2g", 0, 0, 0.297], ["Ag", "2h", 0.5, 0.5, 0.1502]], "relaxed_in": "r²SCAN", "before_relaxation": {"source": "a calculated one from the Alexandria database", "space_group": "P4/mmm", "cell": {"a": 3.816, "c": 12.722}, "sites": [["La", "1a", 0, 0, 0], ["La", "1d", 0.5, 0.5, 0.5], ["La", "2g", 0, 0, 0.3006], ["Ag", "2h", 0.5, 0.5, 0.1515]]}}, "values": {"formation_energy_eV_per_atom": -0.165, "energy_above_hull_meV_per_atom": 16, "cohesive_energy_eV_per_atom": 3.74, "band_gap_eV": 0.0, "states_at_fermi_level_per_eV_per_atom": 1.16, "unenhanced_sommerfeld_coefficient_mJ_per_K2_per_mol_of_atoms": 2.74, "density_g_per_cm3": 6.91, "volume_Å3_per_atom": 30.92, "magnetic_order": "antiferromagnetic", "kind_of_order_is_decided_in_this_method": false, "net_moment_μB_per_formula_unit": 0.0, "dimensions_of_bonding": 3, "is_polar": false, "nearest_neighbours_Å": {"La–Ag": 3.28, "La–La": 3.74}, "neighbours": {"La1": "8 Ag at 3.31 Å and 6 La (2 at 3.79 and 4 at 3.81 Å)", "La2": "12 La (8 at 3.74 and 4 at 3.81 Å) [cuboctahedron]", "La3": "4 Ag at 3.28 Å and 9 La (4 at 3.74, 1 at 3.79 and 4 at 3.81 Å)", "Ag": "8 La (4 at 3.28 and 4 at 3.31 Å) [cube]"}, "shortest_distances_of_other_pairs_Å": {"Ag–Ag": 3.81}, "lowest_mixture_of_other_formulas": [{"formula": "LaAg", "space_group": "Pnma", "share_of_atoms": 0.667, "formation_energy_eV_per_atom": -0.268, "structure_is_by_analogy": true}, {"formula": "La", "share_of_atoms": 0.333}], "energy_above_that_mixture_meV_per_atom": 14}, "notes_on_the_results": {"notes": ["The crystal lies 16 meV per atom above another structure of this formula, one built by analogy with a form of La₂Au, in space group Pnma. That structure has a formation energy of −0.181 eV per atom and 31.2 Å³ per atom, and is listed with 12 atoms in its primitive cell. On its own mesh of k-points, that structure's gap is zero in r²SCAN.", "The magnetic order is undecided, since the lowest states are too close to rank with confidence. DFT often gives a metal weak moments that the real one lacks, so this one's may not be real."]}, "run_times": {"relaxation_and_ground_state": ["The learned potential PET-MAD, first guess at the structure, which DFT may not use (6 atoms): 14 s on 4 vCPUs (AMD EPYC).", "r²SCAN single point, 14 runs: from 7 s (6 atoms, 243 k-points, light settings) to 74 s (12 atoms, 100 k-points, spin-polarised, light settings) on 4 vCPUs (AMD EPYC), summing to 5.7 min.", "r²SCAN single point, 3 runs (12 atoms, spin-polarised): from 14 s (128 k-points, light settings) to 23 s (242 k-points) on 16 vCPUs (AMD EPYC), summing to 52 s.", "r²SCAN relaxation (6 atoms, 196 k-points, spin-polarised, 4 steps): 11 s on 16 vCPUs (AMD EPYC).", "r²SCAN single point with band energies (12 atoms, 242 k-points, bands at 77 k-points, spin-polarised): 44 s on 16 vCPUs (AMD EPYC).", "Together these used 52 vCPU-minutes."]}}